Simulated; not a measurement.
{"formula": "K2AmTe3O12", "space_group": "R-3m", "property": "orbital make-up of the electronic states", "method": {"name": "r²SCAN, with Löwdin's projections of the states", "program": "our DFT code", "known_error": "In our tests on 61 crystals, our DFT code and VASP agreed within 0.05 eV on a centre and 1 point on a share nine times in ten, but another choice of orbitals often changes a share by 10 to 60% of itself, and typically moves a centre by 0.1 eV, or by 0.3 for an early metal's d and 0.7 for a metal's p."}, "notes": ["Our DFT code projects the states on free atoms' orbitals, made orthogonal by Löwdin's method, and our own script averages over energy, so counts and shares are approximate.", "A shell's centre is the mean energy of the middle 80% of its filled states, over all its element's atoms, and its marks are the means around their 10% and 90% points. Its count includes its share of the bonds, so a formally empty shell has one too.", "What a shell has below the lowest energy that is counted, as in the 2s bands of N, O and F, is left out, so its count can be short.", "Energies are from the valence-band top, and states are counted down to −12 eV, or −17 for K 3p and Te 5s. A shell may have gaps between its marks, so its centre is a mean and needn't be a level. Weight in a distant band can pull a mark far out, and the centre too.", "In reality the 5f states of Am are much changed by spin–orbit coupling and by correlation, which are left out, so their figures are only a rough guide.", "The shares of the highest filled and the lowest empty state are means over any states that are degenerate with them. Those within 0.3 eV can differ, since a flatter band nearby can outweigh that state.", "The rest of the states lies in shells that aren't named, such as most elements' outer s, or in no orbital, as between the atoms. Most metals' empty p shells aren't projected on, so their neighbours' counts and shares take in part of that weight.", "The d shell of Am is wide enough to take in part of the neighbours' states, so its weight in the filled states can be too high.", "These states are calculated without spin–orbit coupling, which would split Te 5p.", "The remaining notes are on the crystal's structure and ground state.", "Nearly all the compounds of Am from which the hull is built are copies of like elements' compounds, so a missing competing phase is likelier than usual.", "A partly filled 5f shell has several states in r²SCAN, and a calculation can end in one that is up to 0.1 eV per atom above the lowest, with another gap and another ranking of the magnetic orders. In our tests against measurement, r²SCAN bound trivalent americium too weakly, by about 0.8 eV for each Am atom, and tetravalent by 0.4. So it can make americium divalent where it really isn't.", "r²SCAN puts the filled 5f levels of americium too high and the empty ones too low, so the real gap may be much wider than r²SCAN's, as it was by 1.5 to 2 eV in our tests of three dioxides.", "With spin–orbit coupling a gap in r²SCAN is usually too narrow, so it needn't be nearer the real one than the gap without.", "r²SCAN can choose the wrong magnetic order, or give one to a crystal that really has none."], "caution": "The crystal's structure or ground state is in some doubt; see the notes after the results.", "structure": {"cell": {"a": 7.244, "c": 19.11}, "sites": [["K", "6c", 0, 0, 0.395], ["Am", "3a", 0, 0, 0], ["Te", "9d", 0.5, 0, 0.5], ["O", "18h", 0.1327, 0.8673, 0.1848], ["O", "18h", 0.1375, 0.8625, 0.9297]], "relaxed_in": "r²SCAN", "starting_structure": "a guess, made by putting other elements into another crystal's structure, with its cell estimated from like compounds, by learned potentials and a fit to DFT's volumes"}, "values": {"filled_shells": {"K 3p": {"electrons_per_atom": 6.0, "centre_eV": -12.98, "lower_mark_eV": -13.0, "upper_mark_eV": -13.0}, "Am 6d": {"electrons_per_atom": 1.4, "centre_eV": -3.81, "lower_mark_eV": -6.8, "upper_mark_eV": -2.0}, "Am 5f": {"electrons_per_atom": 5.9, "centre_eV": -1.07, "lower_mark_eV": -3.0, "upper_mark_eV": -0.1}, "Te 5s": {"electrons_per_atom": 0.7, "centre_eV": -10.55, "lower_mark_eV": -12.3, "upper_mark_eV": -6.5}, "Te 5p": {"electrons_per_atom": 1.2, "centre_eV": -6.55, "lower_mark_eV": -9.3, "upper_mark_eV": -4.2}, "O 2p": {"electrons_per_atom": 5.0, "centre_eV": -3.23, "lower_mark_eV": -6.9, "upper_mark_eV": -1.5}}, "shares_within_0.3_eV_of_the_valence_band_top_percent": {"Am 5f": 80, "O 2p": 17, "Te 5s": 1, "the rest": 3}, "shares_within_0.3_eV_of_the_conduction_band_bottom_percent": {"Am 5f": 70, "O 2p": 23, "Te 5s": 2, "Te 5p": 1, "the rest": 5}, "shares_of_the_highest_filled_state_percent": {"Am 5f": 82, "O 2p": 13, "the rest": 4}, "shares_of_the_lowest_empty_state_percent": {"Am 5f": 69, "O 2p": 20, "Te 5s": 3, "Te 5p": 2, "the rest": 6}}, "ground_state": {"method": "r²SCAN", "program": "our DFT code", "energy_above_hull_meV_per_atom": 0, "magnetic_order": "antiferromagnetic"}, "notes_on_the_results": {"notes": ["The highest energy at which K 3p holds most of the states is −12.90 eV, and the next band begins 0.85 eV above that.", "The remaining notes are on the crystal's structure and ground state.", "The ground state's moments on americium are the spins alone, without the orbital moments that spin–orbit coupling brings. The real moments on americium, and their order, may be quite different, or they may vanish.", "The ground state's band edges weren't searched for again with spin–orbit coupling, so its gap with that may be too wide."]}, "run_times": {"this_property": ["Our DFT code, r²SCAN single point with density of states (36 atoms, 48 k-points, 384-point k-mesh for the density of states, spin-polarised): 8.3 min on 16 vCPUs (Intel Xeon)."]}}